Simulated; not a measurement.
{"formula": "Bi5Al3Br12", "space_group": "R-3c", "property": "phonon spectrum", "method": {"name": "harmonic phonons by finite displacements in r²SCAN+rVV10", "program": "Our DFT code for the forces and phonopy 4.13 for the interpolation, with our own scripts for the force constants and sums", "known_error": "In our tests of r²SCAN, 11 of 136 crystals with a measured structure had an imaginary mode, and in 7 crystals whose lowest mode was at 20i to 73i cm⁻¹, VASP's lay within 9 cm⁻¹ of it."}, "notes": ["The LO–TO splitting is from Born charges and ε∞ found by perturbation theory in our DFT code with r²SCAN.", "The optical frequencies at Γ are without the shift of the longitudinal modes.", "A negative frequency is an imaginary one.", "Wavevectors q are in the reciprocal axes of the conventional cell.", "The vibrations are calculated without spin–orbit coupling, which can shift them with such heavy atoms.", "The remaining notes are on the crystal's structure and ground state.", "Without spin–orbit coupling, the gap in r²SCAN+rVV10 of a compound of Pb, Bi or Po can be far wider than the real one, as it is in PbTe and Bi₂Te₃.", "With spin–orbit coupling a gap in r²SCAN+rVV10 is usually too narrow, so it needn't be nearer the real one than the gap without."], "caution": "Some of these results are doubtful; see the notes after them.", "values": {"has_imaginary_modes": null, "highest_frequency_cm-1": 423, "optical_frequencies_at_gamma_cm-1": [10, 10, 15, 15, 19, 21, 23, 23, 25, 26, 28, 28, 30, 30, 30, 34, 34, 35, 35, 35, 36, 40, 44, 44, 46, 46, 48, 48, 48, 50, 51, 51, 51, 54, 54, 58, 58, 59, 59, 60, 60, 64, 65, 66, 66, 70, 70, 70, 70, 70, 70, 71, 73, 75, 75, 79, 86, 91, 91, 92, 92, 94, 94, 94, 95, 95, 95, 101, 101, 102, 104, 105, 105, 108, 108, 109, 109, 115, 116, 116, 116, 118, 120, 120, 122, 123, 123, 124, 124, 132, 133, 149, 151, 209, 210, 210, 210, 211, 211, 365, 365, 365, 365, 370, 374, 388, 394, 397, 397, 400, 400, 405, 412, 412, 414, 414, 417], "highest_longitudinal_frequency_at_gamma_cm-1": 423, "dispersion_cm-1": {"(ζ, 0, 0)": {"ζ = 0": [0, 0, 0, 10, 10, 15, 15, 19, 21, 23, 23, 25, 26, 28, 30, 30, 30, 33, 34, 35, 35, "…", 408, 412, 412, 414, 417, 419], "ζ = 3/4*": [4, 11, 11, 11, 13, 16, 19, 20, 21, 22, 25, 28, 28, 29, 30, "…", 410, 411, 413, 418, 419], "ζ = 3/2": [9, 9, 13, 15, 16, 18, 18, 19, 21, 25, 26, 28, 29, 29, 30, "…", 410, 411, 414, 421, 421]}, "(ζ, ζ, 0)": {"ζ = 0": [0, 0, 0, 10, 10, 15, 15, 19, 21, 23, 23, 25, 26, 28, 30, 30, 30, 33, 34, 35, 35, "…", 408, 412, 412, 414, 417, 419], "ζ = 1/3*": [-6, 4, 10, 11, 12, 13, 18, 19, 20, 24, 27, 27, 28, 29, 31, "…", 410, 412, 414, 416, 418], "ζ = 1/2": [9, 9, 13, 15, 16, 18, 18, 19, 21, 25, 26, 28, 29, 29, 30, "…", 410, 411, 414, 421, 421]}, "(0, 0, ζ)": {"ζ = 0": [0, 0, 0, 10, 10, 15, 15, 19, 22, 23, 23, 25, 26, 28, 28, 30, 30, 34, 34, 35, 35, 35, 36, 36, "…", 400, 400, 412, 412, 414, 414, 417, 423], "ζ = 3/4*": [8, 8, 12, 12, 16, 16, 16, 20, 22, 22, 22, 24, 28, 28, 28, 30, 30, 33, 33, 33, 34, 35, 35, "…", 401, 401, 411, 411, 412, 412, 418, 422], "ζ = 3/2*": [13, 13, 13, 13, 20, 20, 20, 20, 21, 21, 23, 23, 30, 30, 30, 30, 31, 31, 32, 32, 32, 32, 36, 36, 44, 44, 46, 46, 46, 46, 53, 53, 53, 53, 54, 54, 57, 57, 57, 57, 59, 59, 59, 59, 59, 59, "…", 372, 372, 391, 391, 401, 401, 401, 401, 410, 410, 410, 410, 420, 420]}}, "density_of_states": {"bin_width_cm-1": 25, "percent_of_modes": [8, 18, 20, 12, 18, 2, 1, 0, 5, 0, 0, 0, 0, 0, 5, 4, 6], "percent_imaginary": 0.6}, "mean_frequency_cm-1": null, "zero_point_energy_meV_per_atom": null, "vibrational_entropy_J_per_K_mol_atoms": null, "isochoric_heat_capacity_J_per_K_mol_atoms": null}, "structure": {"cell": {"a": 12.253, "c": 30.923}, "sites": [["Bi", "12c", 0, 0, 0.173], ["Bi", "18e", 0.1536, 0, 0.25], ["Al", "18e", 0.5204, 0, 0.25], ["Br", "36f", 0.0097, 0.4178, 0.189], ["Br", "36f", 0.0541, 0.2153, 0.4066]], "relaxed_in": "r²SCAN+rVV10", "starting_structure": "a calculated one from the Materials Project"}, "ground_state": {"method": "r²SCAN+rVV10", "program": "our DFT code", "energy_above_hull_meV_per_atom": 14, "magnetic_order": "none"}, "notes_on_the_results": {"notes": ["The force constants are from frozen waves at Γ alone, on a superlattice that is at least 12 Å across.", "It isn't settled whether any mode is imaginary. Although no mode is imaginary at the wavevectors that were calculated, the interpolation makes 0.6% of the modes between them imaginary, down to 9i cm⁻¹. Calculated directly at q = (0, 1/2, 1), where it gave 7i, the lowest mode is 9 cm⁻¹. The interpolation dips at q = (1/3, 0, 1/3) too, where there is no direct result.", "No wave that doubles the cell was calculated.", "The sums over the modes don't count as values, since they need every mode to be real, which is in doubt. With every imaginary mode, which is 0.6% of all, taken as a real one of the same size, the sums over the zone give a mean frequency of 126 cm⁻¹, a zero-point energy of 23.4 meV per atom, and at 298 K an entropy of 48.6 and a heat capacity of 23.7 J/(K·mol of atoms). The lowest gap in the spectrum runs from 125 to 132 cm⁻¹.", "The dispersion's lines are in the reciprocal axes of the conventional cell, and run from Γ up to the wave that doubles the primitive cell. A point with * is interpolated, which is least sure for the lowest branches, and can make a real mode imaginary. At ζ = 0 the longitudinal modes have their shift for that direction. Here the interpolation may well make the lowest modes too soft. Only the lowest and the highest modes are listed, and … stands for the rest.", "The remaining notes are on the crystal's structure and ground state.", "The ground state's band edges weren't searched for again with spin–orbit coupling, so its gap with that may be too wide."]}, "run_times": {"this_property": ["Our DFT code, r²SCAN+rVV10 single point, 54 runs: from 21 s (40 atoms, 16 k-points) to 3.3 min (80 atoms, 8 k-points) on 16 vCPUs, summing to 82 min.", "Our DFT code, r²SCAN DFPT permittivity and Born charges with their ground state (40 atoms, 16 k-points, further k-points of its own for the field's response): 73 s on 16 vCPUs (Intel Xeon).", "phonopy, phonon spectrum and thermal properties from given force constants (40 atoms): 9 s on 4 vCPUs (AMD EPYC).", "phonopy, phonon density of states from given force constants (40 atoms): 4 s on 4 vCPUs (AMD EPYC).", "phonopy, phonon dispersion from given force constants (40 atoms): 2 s on 4 vCPUs (AMD EPYC).", "Together these used 22 vCPU-hours."]}}